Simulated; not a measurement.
{"formula": "Li3NbSe4", "space_group": "Pmn2_1", "property": "Bader charges", "method": {"name": "r²SCAN+rVV10, with Bader's analysis of the density", "program": "our DFT code", "known_error": "In our tests on over 100 crystals, our DFT code's and VASP's mean charges of an element differed by 0.01 e in the median, and by about 0.3 e at most, in perchlorates, where our DFT code's match a calculation with all the electrons."}, "notes": ["A Bader charge is not an oxidation state: in a salt it's usually smaller, and in an alloy it also counts how the atoms share the space.", "Our own script averages the atoms' charges, and gives any maximum of the density on a bond between two like atoms of a non-metal or metalloid to those atoms.", "The remaining notes are on the crystal's structure and ground state.", "The gap in r²SCAN+rVV10 is typically 20 to 30% too narrow, by our tests."], "structure": {"cell": {"a": 8.271, "b": 7.178, "c": 6.683}, "sites": [["Li", "2a", 0, 0.1556, 0], ["Li", "4b", 0.2461, 0.3272, 0.4938], ["Nb", "2a", 0, 0.8259, 0.4949], ["Se", "2a", 0, 0.1423, 0.6123], ["Se", "2a", 0, 0.8231, 0.1362], ["Se", "4b", 0.24, 0.6687, 0.6094]], "relaxed_in": "r²SCAN+rVV10", "starting_structure": "a calculated one from the Alexandria database"}, "values": {"mean_charges_e": {"Li": 0.89, "Nb": 1.78, "Se": -1.11}, "mean_basin_volumes_Å3": {"Li": 3.9, "Nb": 15.9, "Se": 42.7}}, "ground_state": {"method": "r²SCAN+rVV10", "program": "our DFT code", "energy_above_hull_meV_per_atom": 59, "magnetic_order": "none"}, "run_times": {"this_property": ["Our DFT code, r²SCAN+rVV10 single point with Bader charges (16 atoms, 96 k-points): 62 s on 4 vCPUs (Intel Xeon)."]}}